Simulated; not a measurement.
{"conductor": "Cu (fcc)", "space_group": "Fm-3m (225)", "shape": "a free-standing (100) film", "atoms_in_the_bare_cut's_repeat": "Cu4", "cover_on_the_upper_face": "N", "nominal_thickness_nm_at_r²SCAN's_lattice": 0.72, "series": ["The (100) films of Cu (fcc), with N on the upper face", "Covers on the 0.72 nm (100) film of Cu (fcc)"], "about": "The ballistic conductance counts the channels that are open along the current, with the atoms at rest. It's the most that this perfect periodic structure could pass, with ideal contacts, and isn't a resistivity: a real line conducts far less once it's longer than a mean free path, and roughness can scatter its surface's states most.", "method": "Plane-wave PAW DFT in VASP, in r²SCAN, PBEsol and RPBE, at 450 eV, with the datasets N and Cu, about 13 Å of vacuum and no dipole correction. The structure is r²SCAN's, and in PBEsol and RPBE it's scaled evenly to that method's own bulk volume, without being relaxed again. The self-consistent run, which gives the work function, has a Gaussian smearing of 0.06 eV, and k-points that span 96 Å or more. In its fixed potential we took the bands and their slopes at 244 k-points in r²SCAN, on a mesh that is 2 times as fine near the Fermi level. Our own script then continued each level linearly across its cell of that mesh, found the chemical potential at 300 K, and averaged the number of open channels over the electrons' energies. The bulk's values are calculated likewise, along the same direction. The nominal thickness is that of a layer that holds the conductor's atoms at the bulk's mean volume for an atom. The adsorption energy is over the bare film and half of a molecule of N2, at 0 K and with no zero-point energy, so a negative one binds. 1 fΩ m² is 10⁻¹⁵ Ω m², and one quantum is 77.5 µS.", "structure_found_by": "It's a flat cut through the crystal. It keeps r²SCAN's bulk lattice along its plane, in the shortest repeat. PBEsol relaxed all its atoms, both as cut and from a shaken start with no symmetry. The shaken one ended no lower, to within 4 meV, so r²SCAN then relaxed the other. Longer repeats and other packings weren't searched, so it needn't be the lowest form, and a real film might reconstruct or break up. One N atom in each 2 of those repeats was then set on the upper face at 6 places in turn, and the whole film was shaken and relaxed in PBEsol. Those ended up to 0.00 eV apart, and r²SCAN relaxed the lowest, in any symmetry that it nearly had and that cost it no energy. Other coverages, other orders and starts beneath the face weren't tried. The cover has one atom in every 2 repeats of the bare film, or 7.8 per nm². It's perfectly ordered, so it changes the bands but scatters nothing. Its atoms lie 3.6 Å apart, in rows that are 3.6 Å apart and run at 45° to [011] and 0° to [001]. r²SCAN's relaxation has 0.1 eV of smearing, and k-points that span 40 Å or more. With those it also tried a start with parallel moments and one with mixed signs. No moment of 0.1 μB stayed that lowers the cell by 3 meV, so the final runs start with no spin.", "tests": "Our sums gave free electrons' exact conductance within 1% in one, two and three dimensions, but they can miscount at a node or a small gap, usually upwards, unless the mesh there is very fine. Several metals' bulk conductances are within about 1% of those that a second code, our DFT code, gave by another method, and CoSi's and CuAl2's within 3%. A finer mesh moved most tested bulks' by at most about 1%. In seven films, of Cu, Ru, Mo, NiAl, MoP, CoSi and NbAs, a cutoff of 600 eV, 5 Å more vacuum, denser k-points or a finer mesh for the bands moved r²SCAN's conductance by at most 1.1%, its excess energy by 0.4% and its work function by 0.03 eV (0.7%). ", "lab_check": "The conductance hasn't been checked against measurements. The work functions missed our check, on 24 clean faces of ten elements, in films of 1.5 nm or more, against Derry, Kern and Worth's recommended values (as arXiv:1902.07811 quotes them). On average r²SCAN's were 0.28 eV (5.9%) off, PBEsol's 0.20 eV (4.2%) and RPBE's 0.41 eV (8.7%), mostly too low, where our mark was 5%. Their changes between faces were 38 to 43% off, against a mark of 35%, though about 89% had the right sign.", "results": {"r²SCAN": {"ballistic_conductance_along": {"[011]": {"in_quanta_of_2e2_over_h_per_nm_of_width": 4.93, "per_area_of_the_cross_section_per_fOhm_m2": 0.534, "the_bulk's_per_fOhm_m2": 1.17, "over_the_bulk's": 0.455, "over_the_bare_film's": 0.435, "quanta_with_the_chemical_potential_shifted_by_eV": {"-0.2": 5.42, "-0.1": 5.04, "+0.1": 5.11, "+0.2": 5.19}, "conductivity_over_the_bulk's_if_all_states_had_one_lifetime": 0.33}, "[001]": {"in_quanta_of_2e2_over_h_per_nm_of_width": 5.15, "per_area_of_the_cross_section_per_fOhm_m2": 0.558, "the_bulk's_per_fOhm_m2": 1.11, "over_the_bulk's": 0.504, "over_the_bare_film's": 0.498, "quanta_with_the_chemical_potential_shifted_by_eV": {"-0.2": 5.8, "-0.1": 5.31, "+0.1": 5.13, "+0.2": 5.08}, "conductivity_over_the_bulk's_if_all_states_had_one_lifetime": 0.33}}, "density_of_states_at_the_chemical_potential_per_eV_and_atom_of_the_conductor": 0.281, "the_bulk's_density_of_states": 0.282, "mean_of_the_two_faces'_work_functions_eV": 4.57, "adsorption_energy_eV_per_atom": 0.07}, "PBEsol": {"lengths_scaled_by": 0.9966, "ballistic_conductance_along": {"[011]": {"in_quanta_of_2e2_over_h_per_nm_of_width": 5.19, "per_area_of_the_cross_section_per_fOhm_m2": 0.565, "the_bulk's_per_fOhm_m2": 1.18, "over_the_bulk's": 0.477, "over_the_bare_film's": 0.457, "quanta_with_the_chemical_potential_shifted_by_eV": {"-0.2": 5.54, "-0.1": 5.15, "+0.1": 5.1, "+0.2": 5.32}, "conductivity_over_the_bulk's_if_all_states_had_one_lifetime": 0.336}, "[001]": {"in_quanta_of_2e2_over_h_per_nm_of_width": 5.36, "per_area_of_the_cross_section_per_fOhm_m2": 0.583, "the_bulk's_per_fOhm_m2": 1.12, "over_the_bulk's": 0.522, "over_the_bare_film's": 0.516, "quanta_with_the_chemical_potential_shifted_by_eV": {"-0.2": 5.9, "-0.1": 5.44, "+0.1": 5.12, "+0.2": 5.23}, "conductivity_over_the_bulk's_if_all_states_had_one_lifetime": 0.336}}, "density_of_states_at_the_chemical_potential_per_eV_and_atom_of_the_conductor": 0.302, "the_bulk's_density_of_states": 0.295, "mean_of_the_two_faces'_work_functions_eV": 4.65, "adsorption_energy_eV_per_atom": -0.01}, "RPBE": {"lengths_scaled_by": 1.0272, "ballistic_conductance_along": {"[011]": {"in_quanta_of_2e2_over_h_per_nm_of_width": 4.62, "per_area_of_the_cross_section_per_fOhm_m2": 0.487, "the_bulk's_per_fOhm_m2": 1.12, "over_the_bulk's": 0.436, "over_the_bare_film's": 0.432, "quanta_with_the_chemical_potential_shifted_by_eV": {"-0.2": 5.25, "-0.1": 4.98, "+0.1": 5.17, "+0.2": 5.33}, "conductivity_over_the_bulk's_if_all_states_had_one_lifetime": 0.327}, "[001]": {"in_quanta_of_2e2_over_h_per_nm_of_width": 4.78, "per_area_of_the_cross_section_per_fOhm_m2": 0.504, "the_bulk's_per_fOhm_m2": 1.05, "over_the_bulk's": 0.48, "over_the_bare_film's": 0.485, "quanta_with_the_chemical_potential_shifted_by_eV": {"-0.2": 5.58, "-0.1": 5.25, "+0.1": 5.21, "+0.2": 5.22}, "conductivity_over_the_bulk's_if_all_states_had_one_lifetime": 0.327}}, "density_of_states_at_the_chemical_potential_per_eV_and_atom_of_the_conductor": 0.277, "the_bulk's_density_of_states": 0.309, "mean_of_the_two_faces'_work_functions_eV": 4.39, "adsorption_energy_eV_per_atom": 0.56}}, "agreement_on_the_conductance_per_area": {"[011]": {"range_across_methods_as_percent_of_their_mean": 15, "it_is": "below the bulk's in every method"}, "[001]": {"range_across_methods_as_percent_of_their_mean": 14, "it_is": "below the bulk's in every method"}}, "inside_the_film": {"about": "In r²SCAN. The shares of the conductance along [011] weigh each state by its projections on the atoms' spheres, which favour d orbitals.", "layers": 4, "spacings_of_the_top_layers_in_the_bulk_and_here_A": [[1.788, 1.95], [1.788, 1.806], [1.788, 1.742]], "the_cover": {"atoms_per_nm2": 7.8, "height_over_the_conductor's_highest_atom_A": 0.2, "bonds_within_1.25_times_its_shortest_A": {"Cu": [1.8, 1.8, 1.8, 1.8, 2.16]}, "percent_of_the_conductance": 6.4}, "percent_of_the_conductance_by_layer_from_the_top": [["Cu2", 16.4], ["Cu2", 20.9], ["Cu2", 27.6], ["Cu2", 28.6]]}, "structure_in_r²SCAN": {"repeat_A": [[2.5284, 2.5284, 0.0], [-2.5284, 2.5284, 0.0]], "currents'_directions": {"[011]": [1.0, 0.0, 0.0], "[001]": [0.707, 0.707, 0.0]}, "atoms_A": [["Cu", 1.139, 1.247, 7.628], ["Cu", -0.126, -0.017, 9.371], ["Cu", 1.139, 1.247, 11.168], ["Cu", -0.126, -0.017, 13.127], ["Cu", 1.139, 3.775, 7.63], ["Cu", -0.126, 2.511, 9.371], ["Cu", 1.139, 3.775, 11.187], ["Cu", -0.126, 2.511, 13.127], ["N", 1.139, 1.247, 13.327]]}, "notes_on_the_results": {"doubts": ["In r²SCAN the cover is unstable to its molecules at this coverage."]}, "run_times": ["r²SCAN relaxation of a bulk crystal, in VASP (1 atoms): 18 s on 16 vCPUs (AMD EPYC).", "r²SCAN bands of a bulk crystal, in VASP (1 atoms): 175 s on 16 vCPUs (AMD EPYC).", "PBEsol relaxation of a bulk crystal, in VASP, 2 runs (1 atoms): 5 to 10 s each on 16 vCPUs (AMD EPYC).", "PBEsol bands of a bulk crystal, in VASP (1 atoms): 83 s on 16 vCPUs (AMD EPYC).", "RPBE relaxation of a bulk crystal, in VASP, 2 runs (1 atoms): 6 to 14 s each on 16 vCPUs (AMD EPYC).", "RPBE bands of a bulk crystal, in VASP (1 atoms): 78 s on 16 vCPUs (AMD EPYC).", "PBEsol relaxation of a film, in VASP, 9 runs (4 to 9 atoms): 23 to 1,857 s each on 16 vCPUs (AMD EPYC, Intel Xeon).", "r²SCAN relaxation of a film, in VASP, 2 runs (4 to 9 atoms): 87 to 380 s each on 16 vCPUs (AMD EPYC).", "r²SCAN single point of a film, in VASP, 5 runs (4 to 9 atoms): 113 to 305 s each on 16 vCPUs (AMD EPYC).", "r²SCAN bands of a film, in VASP, 2 runs (4 to 9 atoms): 590 to 1,910 s each on 16 vCPUs (AMD EPYC).", "r²SCAN single point of a bulk crystal, in VASP (1 atoms): 98 s on 16 vCPUs (AMD EPYC).", "PBEsol bands of a film, in VASP, 2 runs (4 to 9 atoms): 160 to 585 s each on 16 vCPUs (AMD EPYC, Intel Xeon).", "PBEsol single point of a bulk crystal, in VASP (1 atoms): 50 s on 16 vCPUs (AMD EPYC).", "RPBE bands of a film, in VASP, 2 runs (4 to 9 atoms): 184 to 898 s each on 16 vCPUs (AMD EPYC).", "RPBE single point of a bulk crystal, in VASP (1 atoms): 128 s on 16 vCPUs (AMD EPYC).", "PBEsol relaxation of a film, in VASP, which ended unfinished (9 atoms): 2,376 s on 16 vCPUs (Intel Xeon).", "r²SCAN relaxation of a molecule, in VASP, 2 runs (2 atoms): 21 to 35 s each on 16 vCPUs (AMD EPYC).", "r²SCAN single point of a molecule, in VASP (2 atoms): 20 s on 16 vCPUs (AMD EPYC).", "PBEsol single point of a film, in VASP (4 atoms): 72 s on 16 vCPUs (AMD EPYC).", "PBEsol relaxation of a molecule, in VASP, 2 runs (2 atoms): 8 to 25 s each on 16 vCPUs (AMD EPYC, Intel Xeon).", "PBEsol single point of a molecule, in VASP (2 atoms): 11 s on 16 vCPUs (AMD EPYC).", "RPBE single point of a film, in VASP (4 atoms): 84 s on 16 vCPUs (AMD EPYC).", "RPBE relaxation of a molecule, in VASP, 2 runs (2 atoms): 7 to 18 s each on 16 vCPUs (AMD EPYC, Intel Xeon).", "RPBE single point of a molecule, in VASP (2 atoms): 19 s on 16 vCPUs (AMD EPYC)."]}